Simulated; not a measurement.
{"formula": "RbLiHfS3", "space_group": "Cmcm", "property": "band gap under pressure", "method": {"name": "r²SCAN, from cells of slightly less and more volume with the shape and atoms relaxed, at 0 K", "program": "dft", "known_error": "In our tests of r²SCAN on nine mostly stiff crystals without moments, the gap's dE/d ln V was on average 1.0 eV from the measured one and its dE/dP 7 meV per GPa, though a soft crystal's error per GPa can be many times that."}, "notes": ["The slopes leave out spin–orbit coupling, which can change them.", "The remaining notes are on the crystal's structure and ground state.", "The gap in r²SCAN is typically 20 to 30% too narrow, by our tests."], "caution": "Some of these results are doubtful; see the notes after them.", "values": {"gap_slope_with_pressure_meV_per_GPa": -23.6, "gap_slope_with_log_volume_eV": 0.83, "least_direct_gap_slope_with_log_volume_eV": 0.85, "hydrostatic_bulk_modulus_GPa": 35.1}, "structure": {"cell": {"a": 3.789, "b": 14.504, "c": 9.967}, "sites": [["Rb", "4c", 0, 0.2624, 0.25], ["Li", "4c", 0, 0.5432, 0.25], ["Hf", "4a", 0, 0, 0], ["S", "4c", 0, 0.9517, 0.25], ["S", "8f", 0, 0.3837, 0.5433]], "relaxed_in": "r²SCAN", "starting_structure": "a calculated one, made by putting other elements into a structure from the Materials Project or the Crystallography Open Database and relaxing it with the learned potential PET-OMat"}, "ground_state": {"method": "r²SCAN", "program": "dft", "energy_above_hull_meV_per_atom": 6, "band_gap_eV": 1.94, "band_gap_with_spin_orbit_eV": 1.92, "magnetic_order": "none"}, "notes_on_the_results": {"notes": ["With 2% less and more volume (steps of 0.02 in ln V), and the shape and atoms relaxed, the pressure changes by +0.74 and −0.67 GPa, which is a bulk modulus of 35.1 GPa. Each 1% of volume changes a by 0.22%, b by 0.62% and c by 0.16%.", "The r²SCAN gap changes by −18 meV when squeezed and by +16 meV when stretched, so dE/d ln V is 0.83 eV and dE/dP is −23.6 meV per GPa.", "The least direct gap changes by −17 meV when squeezed and by +17 meV when stretched, so its dE/d ln V is 0.85 eV and its dE/dP is −24.3 meV per GPa.", "A slope of under 1 eV in the volume is within the method's error, so even its sign is unsure."]}, "run_times": {"this_property": ["r²SCAN relaxation in a fixed cell, 6 runs (12 atoms, 144 k-points): from 9 s (2 steps) to 15 s (3 steps) on 16 vCPUs (Intel Xeon), summing to 70 s.", "r²SCAN single point with band energies, 3 runs (12 atoms, 48 k-points, bands at 27 k-points): 12 to 13 s each on 4 vCPUs (Intel Xeon), summing to 37 s.", "Together these used 21 vCPU-minutes."]}}